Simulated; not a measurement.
{"material": "amorphous Ta₉₀Ti₁₀ oxide", "family": "amorphous high-κ oxides", "design": {"base": "Ta", "second": "Ti", "second_percent": 10, "third": null, "third_percent": 0, "fourth": null, "fourth_percent": 0, "nitrogen": 0}, "nominal_atomic_percent": {"O": 71.01, "Ta": 26.09, "Ti": 2.9}, "method": "One cell of this glass, which learned potentials quenched from the melt and DFT then relaxed. One cell's values scatter about the glass's. Springs kept the hot anions from pairing. So fast a quench leaves more disorder than a real glass has, and the composition may really crystallise or unmix. VASP then calculated the cells in r²SCAN+rVV10 at one k-point, without spin. A cell counts as relaxed if no force is over 0.15 eV/Å. A learned potential proposes how the ions follow a strain or a field, and directions in which it slides are pinned. That can leave one cell's modulus a fifth too high. The moduli are Voigt's averages, an upper bound. Neighbours are counted within 1.32 times the cation's usual distance to its three nearest anions, and their means are over the cations. The mean bond length averages each kind of bond's median. The formation energy is from the elements' crystals and molecules, whose runs had their own cutoff and k-meshes, with no correction. The electrons' responses are plain r²SCAN's. The spectrum is of independent electrons on a finer mesh, with the empty bands raised by HSE06's shift. Tauc's line is fitted where α is 30,000 to 200,000 per cm, and no gap is given where it ends well below the cells' lowest transitions. The index is at 633 nm, from ε∞ in a finite field, with that spectrum's dispersion.", "check_against_measurements": {"summary": "Against measurements on dense films and bulk glasses of oxides and oxynitrides, this method's mean error, and its root-mean-square error in a change, were: density 1% low and 5% (45 cases); Young's modulus 18% low and 21% (29 cases); index 1% high and 3% (34 cases); dielectric constant κ 3% low and 37% (76 cases); Tauc gap 13% low and 23% (31 cases, and 1 with no value). Over amorphous materials of all sorts, they were 1% high and 2% for 50 bond lengths, and 1% high and 13% for 53 coordination numbers. No formation energy or thermal conductivity was compared.", "properties": {"density": {"bar": "met", "least_change_taken_as_resolved": "12%"}, "Young's modulus": {"bar": "missed, with an error in a change of 21% (23% among films), against a bar of 11% and 64% for predicting no change", "least_change_taken_as_resolved": "26%"}, "refractive index": {"bar": "missed, with an error in a change of 4.1% among films, against a bar of 3.5% and 19% for predicting no change", "least_change_taken_as_resolved": "7%"}, "dielectric constant κ": {"bar": "missed, with an error in a change of 37% (45% among films), against a bar of 15% and 90% for predicting no change", "least_change_taken_as_resolved": "57%"}, "Tauc gap": {"bar": "missed, with an error in a change of 23%, against a bar of 9% and 39% for predicting no change", "least_change_taken_as_resolved": "26%"}, "mean bond length": {"bar": "missed, with an error in a change of 2.7% among films, against a bar of 2% and 22% for predicting no change", "least_change_taken_as_resolved": "4%"}, "mean coordination number": {"bar": "missed, with an error in a change of 13% (15% among films), against a bar of 10% and 69% for predicting no change", "least_change_taken_as_resolved": "17%"}}}, "atoms_in_the_cell": {"O": 71, "Ta": 26, "Ti": 3}, "density_g_per_cm3": 7.078, "youngs_modulus_gpa": 77.759, "mean_coordination": 5.517, "mean_bond_length_angstrom": 1.951, "formation_energy_ev_per_atom": -3.034, "bulk_modulus_gpa": 49.909, "shear_modulus_gpa": 31.346, "failures": [], "structure_from_the_learned_potential": {"cubic_cell_side_angstrom": 11.222, "positions_angstrom": {"O": [[2.605, 2.501, 9.089], [6.231, 4.327, 6.933], [8.384, 8.439, 3.971], [4.122, 0.643, 0.491], [6.632, 0.816, 10.894], [8.896, 11.077, 4.379], [10.995, 10.514, 5.825], [10.507, 1.12, 1.023], [3.844, 2.455, 6.747], [0.567, 5.783, 5.892], [1.176, 0.368, 9.387], [10.697, 3.199, 10.116], [6.432, 7.104, 8.153], [9.059, 6.663, 2.156], [0.318, 7.905, 1.614], [1.53, 10.506, 0.87], [9.984, 0.525, 9.399], [8.479, 5.782, 4.814], [2.687, 10.899, 5.324], [9.825, 2.124, 3.751], [7.824, 5.619, 10.503], [5.942, 7.773, 2.811], [9.489, 0.839, 6.933], [4.42, 5.409, 8.75], [4.95, 3.296, 10.212], [9.482, 9.628, 7.502], [0.26, 0.123, 3.18], [6.556, 1.971, 7.808], [1.563, 3.407, 5.319], [7.745, 1.076, 2.053], [2.191, 9.304, 3.344], [3.052, 7.651, 8.101], [10.853, 8.813, 4.135], [2.907, 6.982, 1.591], [7.362, 9.396, 5.962], [5.274, 0.838, 5.236], [6.063, 6.82, 5.561], [0.85, 5.342, 2.015], [5.3, 2.592, 1.987], [7.44, 2.284, 5.272], [1.728, 7.898, 10.766], [0.647, 7.155, 8.23], [9.457, 5.987, 7.856], [3.156, 10.026, 9.704], [3.672, 5.794, 6.158], [9.193, 4.012, 1.396], [0.784, 1.465, 7.193], [10.672, 5.757, 10.809], [5.038, 5.519, 1.489], [4.0, 9.157, 1.199], [7.046, 4.607, 2.99], [8.738, 8.11, 9.626], [10.548, 4.771, 3.976], [5.538, 10.823, 2.699], [1.734, 1.708, 0.198], [1.444, 9.846, 7.353], [9.897, 7.688, 6.2], [3.12, 0.791, 2.993], [1.932, 7.92, 5.673], [5.179, 3.644, 4.705], [11.155, 9.282, 9.188], [4.686, 0.941, 9.151], [5.868, 7.755, 11.022], [7.905, 3.066, 10.151], [9.363, 9.918, 1.858], [1.104, 2.695, 2.594], [3.177, 4.526, 3.256], [1.994, 4.595, 7.87], [9.729, 3.635, 6.348], [2.323, 4.99, 10.792], [4.847, 9.249, 4.771]], "Ta": [[10.065, 7.857, 8.179], [1.519, 0.869, 2.055], [4.831, 7.39, 1.383], [9.43, 0.586, 2.625], [2.048, 2.83, 7.056], [2.039, 6.408, 6.928], [5.723, 2.5, 6.191], [1.335, 4.221, 3.532], [6.479, 8.313, 4.639], [2.173, 8.858, 1.531], [11.015, 11.043, 7.885], [9.923, 8.314, 2.563], [4.26, 10.969, 4.209], [7.177, 7.163, 9.83], [1.897, 8.834, 9.013], [3.151, 0.705, 10.075], [9.238, 9.518, 5.491], [5.831, 0.892, 1.358], [9.214, 2.01, 5.55], [5.308, 5.853, 7.132], [9.193, 4.231, 10.818], [5.194, 4.19, 2.914], [1.082, 6.155, 0.372], [11.175, 1.451, 10.517], [1.349, 9.592, 5.17], [9.888, 5.52, 5.978]], "Ti": [[6.249, 2.108, 9.606], [3.429, 4.126, 9.613], [8.863, 5.08, 3.043]]}}, "structure_relaxed_by_dft": {"cubic_cell_side_angstrom": 11.197, "positions_angstrom": {"O": [[2.595, 2.476, 9.058], [6.234, 4.325, 6.979], [8.347, 8.443, 3.964], [4.122, 0.622, 0.491], [6.622, 0.779, 10.862], [8.899, 11.099, 4.403], [10.964, 10.503, 5.817], [10.506, 1.153, 1.033], [3.86, 2.469, 6.741], [0.594, 5.747, 5.799], [1.179, 0.344, 9.38], [10.685, 3.206, 10.047], [6.395, 7.114, 8.188], [9.001, 6.657, 2.137], [0.309, 7.894, 1.611], [1.507, 10.507, 0.849], [9.955, 0.503, 9.422], [8.432, 5.736, 4.789], [2.665, 10.932, 5.32], [9.804, 2.16, 3.717], [7.783, 5.598, 10.459], [5.861, 7.707, 2.877], [9.461, 0.828, 6.97], [4.375, 5.386, 8.749], [4.93, 3.254, 10.192], [9.473, 9.579, 7.501], [0.262, 0.132, 3.183], [6.575, 1.929, 7.779], [1.559, 3.354, 5.297], [7.727, 1.071, 2.049], [2.193, 9.318, 3.336], [3.079, 7.618, 8.045], [10.819, 8.796, 4.133], [2.871, 6.971, 1.603], [7.351, 9.421, 5.972], [5.269, 0.869, 5.206], [6.081, 6.829, 5.607], [0.836, 5.339, 2.01], [5.271, 2.567, 2.001], [7.446, 2.304, 5.252], [1.739, 7.894, 10.741], [0.683, 7.119, 8.193], [9.472, 5.934, 7.845], [3.172, 9.99, 9.672], [3.693, 5.766, 6.118], [9.183, 4.005, 1.359], [0.771, 1.431, 7.188], [10.632, 5.774, 10.761], [4.993, 5.479, 1.42], [3.989, 9.138, 1.171], [6.996, 4.622, 2.923], [8.768, 8.094, 9.63], [10.505, 4.765, 3.957], [5.529, 10.765, 2.7], [1.755, 1.744, 0.194], [1.444, 9.814, 7.324], [9.857, 7.64, 6.183], [3.121, 0.812, 2.975], [1.935, 7.904, 5.636], [5.211, 3.682, 4.696], [11.154, 9.239, 9.173], [4.686, 0.906, 9.104], [5.941, 7.793, 11.107], [7.889, 3.038, 10.114], [9.339, 9.913, 1.856], [1.09, 2.711, 2.604], [3.152, 4.529, 3.262], [1.985, 4.568, 7.828], [9.743, 3.598, 6.316], [2.296, 4.98, 10.772], [4.809, 9.246, 4.824]], "Ta": [[10.057, 7.8, 8.173], [1.514, 0.905, 2.039], [4.808, 7.361, 1.404], [9.431, 0.606, 2.623], [2.048, 2.797, 7.038], [2.052, 6.38, 6.872], [5.736, 2.525, 6.182], [1.284, 4.241, 3.556], [6.449, 8.326, 4.669], [2.161, 8.86, 1.51], [10.98, 11.006, 7.892], [9.88, 8.295, 2.557], [4.244, 10.963, 4.203], [7.178, 7.191, 9.85], [1.916, 8.8, 8.969], [3.159, 0.693, 10.052], [9.228, 9.492, 5.496], [5.836, 0.875, 1.366], [9.207, 1.955, 5.534], [5.299, 5.86, 7.151], [9.173, 4.234, 10.752], [5.119, 4.187, 2.891], [1.067, 6.166, 0.373], [11.166, 1.464, 10.49], [1.35, 9.593, 5.155], [9.872, 5.483, 5.928]], "Ti": [[6.249, 2.072, 9.575], [3.409, 4.1, 9.607], [8.783, 5.052, 2.999]]}}, "run_times": ["melt and quench on the learned potential PET-MAD-S 1.6 (with VASP's single points, to correct its pressure), 6 runs (100 atoms): 4,305 to 9,550 s each on 4 vCPUs (AMD EPYC, Intel Xeon).", "r²SCAN+rVV10 relaxation in VASP, 6 runs (100 atoms): 669 to 3,731 s each on 16 vCPUs (AMD EPYC, Intel Xeon).", "r²SCAN response to a field in VASP, 4 runs (100 atoms): 1,489 to 3,689 s each on 16 vCPUs (AMD EPYC, Intel Xeon).", "r²SCAN+rVV10 force constants in VASP, 4 runs (100 atoms): 542 to 1,099 s each on 16 vCPUs (AMD EPYC, Intel Xeon).", "r²SCAN+rVV10 elastic constants in VASP, 6 runs (100 atoms): 961 to 2,087 s each on 16 vCPUs (AMD EPYC, Intel Xeon).", "HSE06 levels in VASP, 4 runs (100 atoms): 225 to 354 s each on 16 vCPUs (AMD EPYC, Intel Xeon).", "r²SCAN optical spectrum in VASP, 4 runs (100 atoms): 628 to 964 s each on 16 vCPUs (AMD EPYC, Intel Xeon)."]}